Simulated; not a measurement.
{"formula": "MnIn2F4", "space_group": "I4/mmm", "property": "relaxed structure and formation energy", "method": {"name": "r²SCAN+U (U = 1.7 eV on Mn)", "program": "dft", "known_error": "On oxides and halides with a U in our tests, it missed measured formation enthalpies by 0.03 eV per atom and volumes by 1% on average. Its competing phases and elements may have used any of our builds. Put on one zero, their energies agreed within 0.13 meV per atom in nine of ten, but about one magnetic run in fifty ended in another state."}, "notes": ["A learned potential took the relaxation's first steps, and DFT finished it. No distortion of lower symmetry was looked for, except any that an order of spins or orbitals brings, so the crystal may be unstable against one.", "The hull is built from a list of measured and predicted phases of these elements, in the same method. Most of those were relaxed by a learned potential and then loosely by DFT, which in a few left the potential's cell as it was.", "The energies of the metals with a U, and of O₂, F₂ and Cl₂, each have a shift that is fitted to measured formation enthalpies.", "In our tests on fluorides of Cr and Co, the method favoured the metal's higher valence by about 0.2 eV per metal atom, which bears on the energy above the hull.", "A label such as F1 counts that element's sites, in the structure's order.", "The formation energy is relative to Mn's fitted energy, tetragonal In and F₂'s fitted energy.", "Our list of phases has no other structure of this formula, so none was compared.", "Its gap is called direct or indirect in the zone of the magnetic cell, which is twice as large as the crystal's primitive cell and folds its bands.", "In our tests on five chlorides and bromides, the gap in r²SCAN with a U was up to 1.5 eV too narrow. We have tested no fluoride, whose gap may be several eV too narrow.", "r²SCAN+U can choose the wrong magnetic order, or give one to a crystal that really has none."], "structure": {"cell": {"a": 4.216, "c": 13.599}, "sites": [["Mn", "2a", 0, 0, 0], ["In", "4e", 0, 0, 0.3468], ["F", "4c", 0, 0.5, 0], ["F", "4e", 0, 0, 0.1556]], "relaxed_in": "r²SCAN+U (U = 1.7 eV on Mn)", "before_relaxation": {"source": "a calculated one from the Alexandria database", "space_group": "I4/mmm", "cell": {"a": 4.28, "c": 13.798}, "sites": [["Mn", "2a", 0, 0, 0], ["In", "4e", 0, 0, 0.3467], ["F", "4c", 0, 0.5, 0], ["F", "4e", 0, 0, 0.1562]]}}, "values": {"formation_energy_eV_per_atom": -2.217, "energy_above_hull_meV_per_atom": 126, "band_gap_eV": 2.34, "gap_is_direct": false, "least_direct_gap_eV": 2.39, "density_g_per_cm3": 4.95, "volume_Å3_per_atom": 17.26, "magnetic_order": "antiferromagnetic", "kind_of_order_is_decided_in_this_method": true, "net_moment_μB_per_formula_unit": 0.0, "dimensions_of_bonding": 3, "is_polar": false, "nearest_neighbours_Å": {"Mn–F": 2.11, "In–F": 2.6}, "neighbours": {"Mn": "6 F (4 at 2.11 and 2 at 2.12 Å) [MnF₆ octahedron]", "In": "9 F (1 at 2.60, 4 at 2.96 and 4 at 2.98 Å)", "F1": "2 Mn at 2.11 Å (180° apart) and 4 In at 2.96 Å", "F2": "1 Mn at 2.12 Å and 5 In (1 at 2.60 and 4 at 2.98 Å)"}, "shortest_distances_of_other_pairs_Å": {"Mn–In": 3.64, "In–In": 3.98}, "lowest_mixture_of_other_formulas": [{"formula": "InF2", "space_group": "C2/c", "share_of_atoms": 0.429, "formation_energy_eV_per_atom": -2.512, "structure_is_from": "Alexandria"}, {"formula": "MnF2", "space_group": "P4_2/mnm", "share_of_atoms": 0.429, "formation_energy_eV_per_atom": -2.953, "structure_is_from": "the Materials Project"}, {"formula": "In", "share_of_atoms": 0.143}], "energy_above_that_mixture_meV_per_atom": 126}, "notes_on_the_results": {"notes": ["Through its 6 F, Mn shares faces with 8 In, and corners with 4 Mn (Mn–F–Mn 180°) and 2 In. Through its 9 F, In shares faces with 4 Mn and 5 In, edges with 4 In, and corners with 1 Mn and 8 In.", "Occupations of the d shells' natural orbitals, out of 1 for each spin, with U = 1.7 eV on Mn: Mn, majority 1.00 × 3, 0.99 × 2 and minority 0.08, 0.07, 0.02 × 3."]}, "run_times": {"relaxation_and_ground_state": ["The learned potential PET-OMat, first guess at the structure, which DFT may not use (7 atoms): 9 s on 4 vCPUs (AMD EPYC).", "r²SCAN+U single point, 7 runs (spin-polarised): from 5 s (7 atoms, 64 k-points, light settings) to 9 s (14 atoms, 36 k-points, light settings) on 4 vCPUs (AMD EPYC), summing to 49 s.", "r²SCAN+U relaxation (7 atoms, 72 k-points, spin-polarised, 7 steps): 17 s on 4 vCPUs (AMD EPYC).", "r²SCAN+U relaxation, 2 runs (spin-polarised): 8 s (7 atoms, 400 k-points, 2 steps) and 16 s (14 atoms, 200 k-points, 4 steps) on 16 vCPUs (AMD EPYC).", "r²SCAN+U single point with band energies, 4 runs (14 atoms, 200 k-points, spin-polarised): from 11 s (bands at 27 k-points) to 14 s (bands at 63 k-points) on 16 vCPUs (AMD EPYC), summing to 50 s.", "Together these used 25 vCPU-minutes."]}}